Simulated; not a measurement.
{"formula": "GeSb2Te4", "space_group": "R3m", "property": "refractive index and optical absorption", "method": {"name": "r²SCAN+rVV10 by independent particles, moved to HSE06's gap, without excitons, local fields, phonons or spin–orbit coupling", "program": "dft", "known_error": "In our test on PbTe, whose gap spin–orbit coupling nearly closes, this method falsely made it a solar cell of 28% efficiency."}, "notes": ["Local fields would lower the index and the absorption most for light polarised perpendicular to its layers. In our tests on four layered semiconductors, that index less the one within the layers was 0.2 to 0.6 too high, so a large birefringence may be half the real one, and a small one many times too small or of the wrong sign. If p, d or f levels of Sb and Te form a band edge, spin–orbit coupling mixes them, which can brighten a weak or forbidden transition, though not one that parity forbids.", "Coordinates of k are in the reciprocal axes of the conventional cell.", "The remaining notes are on the crystal's structure and ground state.", "Without spin–orbit coupling, a narrow gap in r²SCAN+rVV10 of a compound of Sb, Te, Hg or Tl can be too wide as well as too narrow.", "With spin–orbit coupling a gap in r²SCAN+rVV10 is usually too narrow, so it needn't be nearer the real one than the gap without."], "caution": "Some of these results are doubtful; see the notes after them.", "values": {"refractive_index_at_long_wavelengths": 6.34, "electronic_permittivity": 40.2, "refractive_index_at_589_nm": 5.31, "refractive_index_at_589_nm_by_polarisation": {"across c": 4.72, "along c": 6.35}, "birefringence_at_long_wavelengths": 0.693, "birefringence_at_589_nm": 1.63, "abbe_number": null, "onset_of_direct_absorption_at_1_per_μm_eV": 0.46, "onset_above_band_gap_eV": 0.06, "onset_of_direct_absorption_at_10_per_μm_eV": 0.99, "direct_absorption_at_589_nm_per_μm": 100, "efficiency_of_an_ideal_solar_cell_0.5_μm_thick_by_direct_absorption_percent": 9.3}, "measured": ["Measured on GeSb2Te4 (rock salt, Fm-3m): refractive index 3.6 (film, at 650 nm, metastable crystalline).", "Measured on GeSb2Te4 (rock salt, Fm-3m): refractive index 3.6 (film, at 650 nm).", "Measured on GeSb2Te4 (amorphous): refractive index 4.1 (film, at 650 nm)."], "structure": {"cell": {"a": 4.223, "c": 42.779}, "sites": [["Ge", "3a", 0, 0, 0], ["Sb", "3a", 0, 0, 0.2422], ["Sb", "3a", 0, 0, 0.4816], ["Te", "3a", 0, 0, 0.1081], ["Te", "3a", 0, 0, 0.3663], ["Te", "3a", 0, 0, 0.6164], ["Te", "3a", 0, 0, 0.8624]], "relaxed_in": "r²SCAN+rVV10", "starting_structure": "a calculated one from the Materials Project"}, "ground_state": {"method": "r²SCAN+rVV10", "program": "dft", "energy_above_hull_meV_per_atom": 17, "magnetic_order": "none"}, "notes_on_the_results": {"notes": ["Spin–orbit coupling takes much of HSE06's gap, so this spectrum, which lacks it, may be far from the real one.", "Every transition is moved up by 0.14 eV, which makes the least direct gap 0.46 eV, as in HSE06. The band gap in HSE06 is 0.39 eV, and without phonons nothing is absorbed between the two.", "The transition across r²SCAN+rVV10's least direct gap, at a point near k = (0.06, 0, 0.37), is weak: its Kane energy 2|p|²/m is 0.62 eV, as a mean over polarisations (0.09 across c and 1.7 along c). The first transition at that point whose mean Kane energy is 1 eV or more lies 0.13 eV higher.", "Up to 7 eV, the mean ε₂, smoothed, has a peak of 56 at 1.7 eV.", "Light of 589 nm lies above the direct gap, so the index there is the real part of a complex one, which we haven't tested and which can change fast with the wavelength. The mean index doesn't rise from 656 nm to 486, where it is 5.96 and 3.35, so it has no Abbe number.", "Sunlight (AM1.5G) offers 67.0 mA/cm² above the band gap of 0.39 eV, of which a film 500 nm thick on a mirror, with no reflection at its front, absorbs 66.8 by direct transitions. With only the radiative loss of a perfect absorber with that gap, a film's efficiency would be 9.3%.", "Spin–orbit coupling, which is left out, leaves little or no band gap, and may move the onsets too. A solar cell's efficiency could be far from this one.", "The onsets share the error of HSE06's gap. In our tests on 27 semiconductors to which it gave under 1 eV, HSE06 missed the measured gap by 0.2 eV on average.", "The remaining notes are on the crystal's structure and ground state.", "The crystal's relaxation moved far from the starting structure.", "Another structure of this formula, one from Alexandria in space group R-3m, lies 9 meV per atom below the crystal."]}, "run_times": {"this_property": ["HSE06 single point with band energies, 5 runs (7 atoms, 100 k-points): from 46 s (bands at 12 k-points) to 60 s (bands at 11 k-points) on 16 vCPUs (AMD EPYC), summing to 4.3 min.", "r²SCAN+rVV10 single point with independent-particle optics, 2 runs (7 atoms, 169 k-points): 32 s (1 k-point for the optics, 10 empty bands) and 3.0 min (39 empty bands) on 4 vCPUs (AMD EPYC).", "Together these used 83 vCPU-minutes."]}}